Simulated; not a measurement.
{"formula": "Zr4AuAlN2", "space_group": "P-6m2", "property": "optical response and colour of a metal", "method": {"name": "r²SCAN", "program": "dft", "known_error": "In our tests on 21 metals, its reflectance near 633 nm missed the measured one by 4 percentage points in the median, but by 19 to 28 in copper, TiN and AuAl₂, and in an earlier test by 38 in VN."}, "notes": ["The spectrum is that of independent particles, without local fields or spin–orbit coupling. The free electrons' damping isn't calculated, but taken as 0.1 eV. The transitions between bands are smeared by 0.1 eV, and their lifetimes, which would smooth peaks and dips, are left out.", "A reflectance is a flat surface's at normal incidence, and the colour is that of its mirror reflection in daylight. They and ε are means over polarisations. The film is free-standing and has that mean ε, and the sunlight is AM1.5G. The sphere is far smaller than the wavelength, and a value for a range is a mean over photon energy.", "The lowest plasmon is taken as the first energy at which ε₁ rises through zero with an ε₂ under 2, or under 5 if that zero is sharp. The strongest peak of energy loss can lie far higher. Over 8 eV ε₁ often grazes zero, so the plasmon can be many eV wide, and another zero could have counted. Its energy hasn't been tested against measurement."], "values": {"unscreened_plasma_energy_of_free_electrons_eV": 3.47, "least_unscreened_plasma_energy_over_polarisations_eV": 2.14, "polarisation_of_plasmon_and_onset": "across c", "lowest_plasmon_eV": 15.04, "interband_onset_eV": null, "reflectance_percent": {"450 nm": 51, "550 nm": 53, "633 nm": 52, "650 nm": 52}, "permittivity_at_633_nm": {"ε1": 0.77, "ε2": 18}, "interband_ε2": {"0.5 eV": 39, "0.75 eV": 25, "1 eV": 39, "1.25 eV": 39, "1.5 eV": 30, "2 eV": 18, "3 eV": 13, "5 eV": 7.2}, "colour_CIELAB": {"L*": 77, "a*": 0, "b*": 1, "C*": 1}, "sunlight_absorbed_by_an_opaque_piece_percent": 44, "daylight_through_a_10_nm_film_percent": 25, "width_of_hyperbolic_range_eV": 0.0, "absorption_of_a_small_sphere_in_water_um2_per_um3": {"400 to 700 nm": 16, "700 to 1350 nm": 4.6}, "mean_interband_ε2_from_800_to_2500_nm": 34}, "structure": {"cell": {"a": 3.277, "c": 14.159}, "sites": [["Zr", "2g", 0, 0, 0.337], ["Zr", "2h", "1/3", "2/3", 0.159], ["Au", "1a", 0, 0, 0], ["Al", "1d", "1/3", "2/3", 0.5], ["N", "2i", "2/3", "1/3", 0.2464]], "relaxed_in": "r²SCAN", "starting_structure": "a calculated one from the Open Quantum Materials Database"}, "ground_state": {"method": "r²SCAN", "program": "dft", "energy_above_hull_meV_per_atom": 98, "magnetic_order": "none"}, "notes_on_the_results": {"notes": ["The free electrons' plasma energy is 3.47 eV (4.0 across c and 2.1 along c). The plasmon is given for light polarised across c, where the crystal conducts best. That polarisation's ε₁ first rises through zero at 0.68 eV, but with an ε₂ of 31 that is too damped to count as a plasmon. The lowest zero that is sharp, or has little loss, is the plasmon at 15.04 eV.", "Up to 8 eV, the mean ε₂ of the transitions between bands has local peaks of 40 at 0.5 eV, 38 at 1.2 eV and 8.9 at 5.8 eV. For light polarised across c, the ε₂ of the transitions between bands is already over 1 at 0.3 eV, the lowest energy that is looked at, so no onset is given. A clear window, in which it stays under 1 just above the plasmon, is looked for only where the plasmon lies under 5 eV.", "Between 0.5 and 5 eV, a small sphere of it in water absorbs with its most prominent peak at 3.96 eV, where its cross-section for each volume is 54 μm² per μm³ and ε is −0.94 + 6.8i for the polarisation that absorbs most. The sphere's plasmon needs ε₁ near −3.5 and a small ε₂.", "From 2.58 eV to 3.03 eV, ε₁ is negative for one polarisation and positive for another, and that is the widest of several such stretches. But to count as hyperbolic it has to be larger in size than ε₂ in both, and no such range is 0.05 eV wide. Within that stretch it comes nearest at 2.68 eV, where ε is −1.9 + 17i across c and 1.8 + 15i along c."]}, "run_times": {"this_property": ["r²SCAN single point with independent-particle optics (8 atoms, 507 k-points, 101 bands, k·p interpolation between the k-points): 42 s on 4 vCPUs (AMD EPYC)."]}}